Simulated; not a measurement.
{"formula": "YbFe2O4", "space_group": "R-3m", "property": "sound speeds, the Debye temperature, and rough estimates of the thermal conductivity", "method": {"name": "Christoffel's equation for sound, starting from the crystal as relaxed in PBE", "program": "dft", "run_in": "PBE", "by_quantity": ["Debye temperature, longitudinal speed of sound, transverse speed of sound: PBE, from the elastic constants"], "in_general": "The elastic constants, from strained cells in the ground state's own method, give the speeds and the Debye temperature. Cahill's model gives the conductivity of a glass, and Slack's formula a rough one for the crystal, with no scattering calculated and the anharmonicity guessed from Poisson's ratio. In our test on 51 measured crystals, with r²SCAN's elastic constants, Slack's was typically off by a factor of 2.6, either way. The ground state's own program gives the stresses. Our own scripts fit the elastic constants to them, and apply the published formulas.", "caveats": ["The ground state's runs didn't search the filling of the open d or f shell, so a state of lower energy, perhaps with a gap, may have been missed."]}, "caution": "Some of these results are doubtful; see the notes after them.", "structure": {"cell": {"a": 3.446, "c": 25.468}, "sites": [["Yb", "3a", 0, 0, 0], ["Fe", "6c", 0, 0, 0.2151], ["O", "6c", 0, 0, 0.1299], ["O", "6c", 0, 0, 0.2893]], "relaxed_in": "PBE", "starting_structure": "a measured one from the Crystallography Open Database"}, "values": {"longitudinal_sound_speed_of_a_polycrystal_in_km/s": 5.57, "shear_sound_speed_of_a_polycrystal_in_km/s": 2.71, "Debye_mean_of_the_sound_speeds_in_km/s": 3.03, "highest_sound_speed_in_any_direction_in_km/s": 5.77, "lowest_sound_speed_in_any_direction_in_km/s": 2.41, "acoustic_impedance_of_a_polycrystal_in_MRayl": 36.9, "Debye_temperature_from_the_elastic_constants_in_K": 389, "least_lattice_thermal_conductivity_at_300_K_by_Cahill's_model_in_W/(m_K)": 0.99, "lattice_thermal_conductivity_at_300_K_by_Slack's_formula_in_W/(m_K)": null}, "notes_on_the_results": {"notes": ["Sound, from the elastic constants by the DFT code's PBE: in a polycrystal 5.57 km/s lengthwise and 2.71 in shear, from a bulk modulus of 141 GPa, a shear modulus of 48.6 GPa and a density of 6.63 g/cm³. Its acoustic impedance is 36.9 MRayl.", "The three waves' speeds in km/s are 5.40, 3.03 and 2.61 along a; 5.49, 3.02 and 3.02 along c. Over all directions they range from 2.41 to 5.77.", "Debye temperature: 389 K, from a mean speed of 3.03 km/s, which is over the single crystal's directions and weights the slowest waves most.", "Cahill's model gives 0.99 W/(m K) at 300 K for the conductivity that its lattice would have as a glass, which is roughly the least that it could have.", "In PBE it is a metal, whose electrons carry and scatter heat, so Slack's estimate is left out.", "The constants are rough, as the moments change abruptly under strain."], "on_the_method": {"caveats": ["The constants are rough, as the moments change abruptly under strain."]}}, "run_times": {"this_calculation": ["PBE relaxation in a fixed cell for the elastic constants, with its SCF unconverged (14 atoms, 1,568 k-points, spin-polarised): 4.9 min on 16 vCPUs (AMD EPYC).", "PBE relaxation in a fixed cell for the elastic constants, 9 runs (14 atoms, 1,568 k-points, spin-polarised): from 9.3 min (7 steps) to 73 min (10 steps) on 16 vCPUs, summing to 4.3 h.", "Together these used 69 vCPU-hours."]}}